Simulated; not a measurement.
{"formula": "LiBiMnF6", "space_group": "P-31c", "property": "effective masses", "method": {"name": "r²SCAN+U without spin–orbit coupling or phonons, as the bare bands' conductivity masses, averaged over each edge's carriers at 300 K", "program": "The DFT code and BoltzTraP2 26.3.1"}, "notes": ["A carrier's mass is the harmonic mean over directions.", "The distance to the next band is the least at one k-point, among the states within 0.1 eV of the edge.", "Spin–orbit coupling on its heavy atoms can change the masses markedly.", "The moments are held in their order, which a real crystal may have lost at 300 K. Another order, even of nearly the same energy, can halve or double a heavy mass.", "Values are capped at 50 mₑ. A heavier mass is only rough, and the interpolation's noise can make it far too light.", "These masses can depend strongly on the U, and with the same U two codes differed by a quarter in one of our tests. Real carriers in such a crystal may hop as small polarons, which are left out.", "Coordinates of k are in the reciprocal axes of the conventional cell.", "The remaining notes are on the crystal's structure and ground state.", "In our tests on five chlorides and bromides, the gap in r²SCAN with a U was up to 1.5 eV too narrow. We have tested no fluoride, whose gap may be several eV too narrow.", "With spin–orbit coupling a gap in r²SCAN+U is usually too narrow, so it needn't be nearer the real one than the gap without.", "r²SCAN+U can choose the wrong magnetic order, or give one to a crystal that really has none."], "caution": "Some of these results are doubtful; see the notes after them.", "values": {"electron_mass_mₑ": 0.95, "electron_masses_by_direction_mₑ": {"in the ab plane": 0.92, "along c": 1.0}, "electron_density_of_states_mass_mₑ": 0.98, "effective_density_of_conduction_states_at_300_K_per_cm3": 2.4e+19, "conduction_bottom_at": "Γ", "distance_to_the_next_conduction_band_of_its_spin_eV": 0.65, "hole_mass_mₑ": 7.5, "hole_masses_by_direction_mₑ": {"in the ab plane": 5.2, "along c": "over 50"}, "hole_density_of_states_mass_mₑ": 8.8, "effective_density_of_valence_states_at_300_K_per_cm3": 6.6e+20, "valence_top_at": "near k = (0.33, 0.33, 0.49)", "distance_to_the_next_valence_band_of_its_spin_eV": 0.11}, "structure": {"cell": {"a": 5.292, "c": 9.973}, "sites": [["Li", "2c", "1/3", "2/3", 0.25], ["Bi", "2b", 0, 0, 0], ["Mn", "2d", "2/3", "1/3", 0.25], ["F", "12i", 0.011, 0.3532, 0.1358]], "relaxed_in": "r²SCAN+U (U = 1.7 eV on Mn)", "starting_structure": "a calculated one from the Alexandria database"}, "ground_state": {"method": "r²SCAN+U", "program": "dft", "energy_above_hull_meV_per_atom": 33, "magnetic_order": "antiferromagnetic", "kind_of_order_is_decided_in_this_method": false}, "notes_on_the_results": {"notes": ["Holes, whose edge lies at a point near k = (0.33, 0.33, 0.49): 5.17 mₑ in the ab plane and 64 along c, with a harmonic mean of 7.45. Their density-of-states mass, with all bands and valleys, is 8.82 mₑ. At the edge's own wavevector, the next band of its spin lies 0.29 eV lower. Among the states within 0.1 eV of the edge, that vertical distance falls to about 0.11 eV.", "The remaining notes are on the crystal's structure and ground state.", "The magnetic order is undecided, since the lowest states are too close to rank with confidence.", "The gap depends on the order: in r²SCAN+U and on the same k-points, another state, with a net moment of 5.0 μB per formula unit, has a gap that is 0.25 eV narrower."], "on_the_method": {"known_error": "We have no test on magnets or on bands as narrow as its holes', whose masses depend strongly on the functional and the U, and whose real carriers often hop as small polarons."}}, "run_times": {"this_property": ["r²SCAN+U single point with band energies, 6 runs (18 atoms, 196 k-points, spin-polarised): from 11 s (bands at 40 k-points) to 80 s (bands at 320 k-points) on 16 vCPUs, summing to 4.5 min.", "BoltzTraP2, band interpolation and Boltzmann transport (18 atoms, 8 bands, 178 irreducible k-points): 6 s on 4 vCPUs (AMD EPYC).", "Together these used 73 vCPU-minutes."]}}